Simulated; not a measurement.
{"formula": "NiCu14Sn", "space_group": "Amm2", "property": "relaxed structure and formation energy", "method": {"name": "r²SCAN", "program": "dft", "known_error": "On alloys and other crystals with few anions or none in our tests, it missed measured formation enthalpies by 0.05 eV per atom and volumes by 1.5% on average. Its competing phases and elements may have used any of our builds. Put on one zero, their energies agreed within 0.13 meV per atom in nine of ten, but about one magnetic run in fifty ended in another state."}, "notes": ["A learned potential took the relaxation's first steps, and DFT finished it. No distortion of lower symmetry was looked for, except any that an order of spins or orbitals brings, so the crystal may be unstable against one.", "The values with spin–orbit coupling rest on a further run, with no atom moved. All the others leave it out.", "The hull is built from a list of measured and predicted phases of these elements, in the same method. Most of those were relaxed by a learned potential and then loosely by DFT, which in a few left the potential's cell as it was.", "In our tests the cohesive energies of 22 transition metals missed by 0.4 eV per atom on average, and a compound carries its elements' errors in proportion.", "The states at the Fermi level are averaged over about 0.1 eV.", "A label such as Cu1 counts that element's sites, in the structure's order.", "The formation energy is relative to ferromagnetic fcc Ni, fcc Cu and grey Sn.", "Our list of phases has no other structure of this formula, so none was compared.", "r²SCAN puts grey tin, the reference for Sn, about 0.1 eV per atom too far below white tin, the metal (against the real difference in Mehl et al., arXiv:2010.07168). So a metal's formation energy can be about 0.1 eV too high for each Sn atom, as our fit to measured intermetallics also finds, with a wide scatter. That changes its energy above the hull only where elemental Sn is a competing phase."], "structure": {"cell": {"a": 8.409, "b": 5.094, "c": 8.959}, "sites": [["Ni", "2a", 0, 0, 0], ["Cu", "2b", 0.5, 0, 0.1708], ["Cu", "2b", 0.5, 0, 0.672], ["Cu", "4c", 0.2505, 0, 0.8363], ["Cu", "4c", 0.2591, 0, 0.3315], ["Cu", "4d", 0, 0.248, 0.2488], ["Cu", "4e", 0.5, 0.2493, 0.9203], ["Cu", "8f", 0.2583, 0.2446, 0.0868], ["Sn", "2a", 0, 0, 0.4994]], "relaxed_in": "r²SCAN", "before_relaxation": {"source": "a calculated one from the Alexandria database", "space_group": "Amm2", "cell": {"a": 8.493, "b": 5.167, "c": 9.101}, "sites": [["Ni", "2a", 0, 0, 0], ["Cu", "2b", 0.5, 0, 0.1705], ["Cu", "2b", 0.5, 0, 0.6718], ["Cu", "4c", 0.2508, 0, 0.8366], ["Cu", "4c", 0.2591, 0, 0.3313], ["Cu", "4d", 0, 0.2483, 0.249], ["Cu", "4e", 0.5, 0.2496, 0.9202], ["Cu", "8f", 0.2582, 0.2445, 0.087], ["Sn", "2a", 0, 0, 0.4994]]}}, "values": {"formation_energy_eV_per_atom": 0.024, "energy_above_hull_meV_per_atom": 51, "cohesive_energy_eV_per_atom": 3.88, "band_gap_eV": 0.0, "states_at_fermi_level_per_eV_per_atom": 0.32, "unenhanced_sommerfeld_coefficient_mJ_per_K2_per_mol_of_atoms": 0.76, "density_g_per_cm3": 9.23, "volume_Å3_per_atom": 11.99, "magnetic_order": "none", "formation_energy_with_spin_orbit_eV_per_atom": 0.024, "band_gap_with_spin_orbit_eV": 0.0, "states_at_fermi_level_with_spin_orbit_per_eV_per_atom": 0.32, "dimensions_of_bonding": 3, "is_polar": true, "nearest_neighbours_Å": {"Cu–Cu": 2.49, "Ni–Sn": 2.55}, "neighbours": {"Ni": "2 Sn at 2.55 Å and 10 Cu at 2.56 to 2.62 Å [anticuboctahedron]", "Cu1, Cu2 and Cu6": "12 Cu at 2.49 to 2.59 Å [anticuboctahedron]", "Cu3": "11 Cu at 2.55 to 2.59 Å and 1 Ni at 2.57 Å [cuboctahedron]", "Cu4": "11 Cu at 2.49 to 2.63 Å and 1 Sn at 2.65 Å [cuboctahedron]", "Cu5": "8 Cu at 2.53 to 2.62 Å, 2 Ni at 2.56 and 2.59 Å and 2 Sn at 2.58 Å [anticuboctahedron]", "Cu7": "10 Cu at 2.49 to 2.63 Å, 1 Ni at 2.62 Å and 1 Sn at 2.65 Å [cuboctahedron]", "Sn": "2 Ni at 2.55 Å and 10 Cu (4 at 2.58 and 6 at 2.65 Å) [anticuboctahedron]"}, "lowest_mixture_of_other_formulas": [{"formula": "Cu", "share_of_atoms": 0.863}, {"formula": "Ni6Sn5", "space_group": "C2/c", "share_of_atoms": 0.086, "formation_energy_eV_per_atom": -0.226, "structure_is_from": "our own calculations"}, {"formula": "Ni4Cu3Sn6", "space_group": "Cm", "share_of_atoms": 0.051, "formation_energy_eV_per_atom": -0.147, "structure_is_from": "our own calculations"}], "energy_above_that_mixture_meV_per_atom": 51}, "notes_on_the_results": {"notes": ["The relaxed crystal is itself among the listed phases, one from Alexandria.", "No lower state came from starting with parallel or opposed spins."]}, "run_times": {"relaxation_and_ground_state": ["The learned potential PET-OMat, first guess at the structure, which DFT may not use (16 atoms): 10 s on 4 vCPUs (AMD EPYC).", "r²SCAN single point, 3 runs (16 atoms): from 44 s (180 k-points, light settings) to 68 s (48 k-points, spin-polarised) on 4 vCPUs (Intel Xeon), summing to 2.8 min.", "r²SCAN single point, 9 runs: from 24 s (16 atoms, 180 k-points, spin-polarised, light settings) to 1.8 min (32 atoms, 90 k-points, spin-polarised, light settings) on 16 vCPUs, summing to 8.8 min.", "r²SCAN relaxation, 2 runs (16 atoms): 30 s (180 k-points, 5 steps) and 77 s (1,080 k-points, 4 steps) on 16 vCPUs (Intel Xeon).", "r²SCAN single point with band energies (16 atoms, 256 k-points, bands at 222 k-points): 90 s on 16 vCPUs (Intel Xeon).", "r²SCAN single point with density of states (16 atoms, 108 k-points, 864-point k-mesh for the density of states): 38 s on 16 vCPUs (Intel Xeon).", "r²SCAN+SOC single point with density of states (16 atoms, 108 k-points, 864-point k-mesh for the density of states): 2.2 min on 16 vCPUs (Intel Xeon).", "Together these used 4.2 vCPU-hours."]}}